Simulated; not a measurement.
{"formula": "Sb2(SO4)3", "space_group": "P2_1/c", "property": "point defect", "of": {"defect": "Sb vacancy", "site": ["Sb", "4e", 0.3487, 0.0552, 0.7793]}, "method": {"name": "r²SCAN supercell at one k-point, searched from several starting structures in PBEsol, corrected for its size, and set against HSE06's band edges", "program": "VASP 6.6.1, with our DFT code for the band edges and the permittivity, and pydefect 0.10.1 for the correction"}, "notes": ["The band edges are HSE06's, by our DFT code, 5.6 eV apart. Aligned by the mean electrostatic potential, HSE06's valence-band top lies 0.58 eV below r²SCAN's, and its conduction-band bottom 0.33 eV above r²SCAN's, whose gap is 4.67 eV with the supercell's settings. These values leave out spin–orbit coupling, which narrows the ground state's gap by 0.11 eV. Unless it is said below, a deep level stays put while those edges move, so its depth changes by that edge's shift.", "Only the nearest neighbours are listed, so longer bonds may be left out.", "The remaining notes are on the crystal's structure and ground state.", "The gap in r²SCAN is typically 20 to 30% too narrow, by our tests.", "With spin–orbit coupling a gap in r²SCAN is usually too narrow, so it needn't be nearer the real one than the gap without."], "caution": "Some of these results are doubtful; see the notes after them.", "structure": {"cell": {"a": 13.169, "b": 4.822, "c": 17.804, "beta": 126.43}, "sites": [["Sb", "4e", 0.1223, 0.1969, 0.4429], ["Sb", "4e", 0.3487, 0.0552, 0.7793], ["S", "4e", 0.1625, 0.6297, 0.6091], ["S", "4e", 0.1779, 0.6759, 0.3306], ["S", "4e", 0.4419, 0.0574, 0.6123], ["O", "4e", 0.0524, 0.5058, 0.5981], ["O", "4e", 0.0948, 0.5537, 0.2387], ["O", "4e", 0.1551, 0.5606, 0.3989], ["O", "4e", 0.1361, 0.5912, 0.0705], ["O", "4e", 0.1702, 0.5248, 0.8338], ["O", "4e", 0.2072, 0.057, 0.0666], ["O", "4e", 0.2712, 0.641, 0.7112], ["O", "4e", 0.3128, 0.5882, 0.3714], ["O", "4e", 0.3184, 0.0663, 0.5193], ["O", "4e", 0.4339, 0.5474, 0.1851], ["O", "4e", 0.4701, 0.1115, 0.3938], ["O", "4e", 0.4849, 0.1422, 0.1313]], "relaxed_in": "r²SCAN", "starting_structure": "a calculated one from the Open Quantum Materials Database"}, "values": {"stable_charges": null, "transition_levels": null, "formation_energy_with_fermi_level_at_valence_band_top_eV": null, "formation_energy_with_fermi_level_in_mid_gap_eV": null}, "ground_state": {"method": "r²SCAN", "program": "our DFT code", "energy_above_hull_meV_per_atom": 0, "magnetic_order": "none"}, "notes_on_the_results": {"notes": ["Charges from +3 to −3 were calculated, in a supercell of 136 atoms whose images lie 9.6 Å apart. There, at one mean-value k-point, away from Γ, VASP relaxed 58 defect structures with PBEsol, and then, with r²SCAN, the best at each charge that the defect held. A relaxation stops, often at its first step in the second functional, once it is predicted to gain under 4 meV more in the first or 8 meV in the second, and that gain is counted. One that runs out of steps may have up to 50 meV left. The size correction (after Kumagai and Oba) uses a static permittivity of 17 to 26 by axis. Of two sites it is on the one that is lowest at a charge of −3, by 0.20 eV in PBEsol. Its other charges were started only there, and on another site its levels may differ.", "The defect's levels aren't settled, since at a charge of +3 the whole cell rearranged.", "The study goes on without counting those runs of the defect, so none of the numbers below is settled. That leaves no calculated state at a charge of +3, though one there may be stable. It may lie far lower, so any formation energy below may be far too high, and any charge beyond those that were calculated is a guess. As the Fermi level rises through the gap, the defect's charge goes from +1 to −2, then −3. (+1/−2) isn't settled: at a charge of 0, its hole might trap itself in so polar a crystal, and no distortion that would trap it was calculated. The charge of +1 may not be stable at all, since the state at a charge of 0 may lie lower. (−2/−3) lies 2.05 eV above the valence-band top and 3.53 eV below the conduction-band bottom: its hole traps itself on a single O (one with 1 S neighbour). That comes from the closed shell's own orbital, counted from the band edge, which avoids the self-interaction that spreads such a carrier. This level moves with that edge, so HSE06's shift is no part of its depth.", "At a charge of −3, its 4 nearest O (at first 2.02 to 2.33 Å away) move about 0.1 Å outwards. At a charge of +1, one O atom nearby moves 1.8 Å away from the site, and then has 1 S at 1.54 Å and 1 Sb at 1.96 Å, while 4 other O atoms move 1.1 to 1.7 Å. At a charge of −2 the defect has the trapped hole. 69% of its orbital is on one O, with 24% on another O nearby. The first O's bond to S, of 1.41 Å, lengthens by 0.10 Å. Three other bonds of 2.07 to 2.21 Å, each between one O and one Sb, lengthen by between 0.16 and 0.50 Å. Farther out, one Sb at 3.81 Å moves most, by 0.42 Å.", "Formation energy, not settled: −0.88 eV with the Fermi level in mid-gap (0.75 eV at the valence-band top and −9.25 eV at the conduction-band bottom), under the conditions of growth that favour the defect most, with a chemical potential, counted from the element at 0 K, of −3.19 eV for Sb, in equilibrium with O₂ gas at 1000 K and 1 bar and solid Sb₂S₆O₂₁ from the Materials Project. Under the conditions that favour it least, it costs 1.84 eV more. Where the energy is below zero, the defect would form until it had moved the Fermi level.", "At a charge of −2 the defect can capture an electron from the conduction-band bottom, which frees 3.53 eV. Its luminescence isn't settled, since its levels aren't, so these numbers are only for information. The atoms then move, by 8.2 amu^½ Å in mass-weighted distance, and give 2.27 eV to phonons, so the emission peaks at 1.26 eV. Of that relaxation, 0.48 eV is the correction for the cell's size, mostly for the ions' polarisation beyond it. The motion and its forces are only those within the cell. By the forces that set off that motion, the phonons' mean energy is 79 meV, and so the Huang–Rhys factor is 29. That makes the band 1.00 eV wide at half its height in the cold, and 1.05 eV at 300 K. The two states' parabolas cross 0.17 eV up, which is the classical barrier to capture without light. Any error in HSE06's gap passes into these energies.", "At a charge of +3 and +1 at least one starting structure didn't settle, or rearranged the whole cell, and is left out. At a charge of −1 or above, the vacancy's holes can bond the anions around it in many ways. So further starting structures brought those anions together, or moved one towards the empty site. The most promising new structures, if any, were also relaxed in r²SCAN, and count where it finds them clearly lower. A still lower one isn't ruled out.", "These further numbers aren't settled. A state at a charge of 0 isn't counted, since this method can't put a further, loosely held hole on the same footing as the trapped first one. A state at a charge of +3 isn't counted, since the whole cell rearranged. If they are counted, then by r²SCAN's own states, at +3, +2, +1, 0, −1, −2 and −3, without the trapped one, the metastable (0/−1) lies 0.87 eV above the valence-band top, (+3/+1) lies 0.94 eV above the valence-band top and (+1/−1) lies 1.63 eV above the valence-band top.", "The remaining notes are on the crystal's structure and ground state.", "The ground state's band edges weren't searched for again with spin–orbit coupling, so its gap with that may be too wide."], "on_the_method": {"known_error": "This sort of defect wasn't checked systematically, but donors' levels deeper than 0.1 eV were 0.4 eV from measured ones on average, and anion vacancies' 0.6 eV; formation energies were 0.5 eV off for Schottky and Frenkel pairs, nearly all in halides, and a like calculation of neutral oxygen vacancies was 0.8 eV off."}}, "run_times": {"this_property": ["Our DFT code, r²SCAN single point (68 atoms, 12 k-points): 13 s on 16 vCPUs (AMD EPYC).", "Our DFT code, HSE06 single point with band energies (68 atoms, 8 k-points, bands at 1 k-point): 5.2 min on 32 vCPUs (AMD EPYC).", "Our DFT code, r²SCAN single point with band energies (68 atoms, 30 k-points, bands at 4 k-points): 21 s on 16 vCPUs (AMD EPYC).", "Our DFT code, r²SCAN DFPT Γ-point phonons, permittivity and Born charges with their ground state (68 atoms, 12 k-points, further k-points of its own for the field's response): 7.2 min on 16 vCPUs (AMD EPYC).", "pydefect, finite-size charge corrections, 77 runs: 2 to 13 s each on 4 vCPUs, summing to 3.9 min.", "Its runs, timed or not, include those on the perfect crystal, and any on an element, but not those behind its hull of competing phases."]}}